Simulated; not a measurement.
{"material": "amorphous Al₀.₇Ta₀.₃O₁.₈ on Si₃Ge", "family": "amorphous insulators on silicon, germanium and other cubic channels", "design": {"channel": "Si3Ge", "host": "Al", "guest": "Ta", "share": 0.3, "nitrogen": 0}, "what": "one periodic stack of amorphous Al₀.₇Ta₀.₃O₁.₈ and Si₃Ge(001), with two interfaces", "formula": "Al32Ta14Ge24O99Si64", "method": "A stack is periodic, with two abrupt interfaces on Si₃Ge(001), and has no native oxide, interlayer, hydrogen or fixed charge. The insulator has just enough extra anions to take the electrons of the faces' cut bonds. The channel is an unstrained, ordered cell of eight atoms, and not a random alloy. The insulator was melted and quenched between the faces by the learned potential PET-MAD, with every mass set to 25 u, under restraints that keep the channel whole, its back bonds free of anions, the anions apart and the film unpolarised. Then r²SCAN relaxed it for up to about eight steps at one k-point, with the channel's inner planes held, and lined up the two sides by the potentials at their atoms. The insulator's edges are medians over 6 cells of the glass alone, which PET-MAD quenched and r²SCAN relaxed. They are from PBE0 with 1/ε∞ of exact exchange, in one snapshot of PET-MAD's zero-point and 300 K vibrations. The channel's edges are HSE06's at r²SCAN's lattice, with the valence edge raised as spin–orbit coupling raises r²SCAN's. The code is our DFT code, but for the channel's lattice and spin–orbit shift and the glass's ε∞, which are VASP's.", "check_against_measurements": {"summary": "This method failed its check, against internal photoemission from one group on 12 channels and photoemission from seven groups on silicon. Between channels, a change in the insulator's conduction edge over the channel's valence edge was 0.68 eV off (root mean square), where 0.5 was allowed and predicting no change gives 0.70. A change of insulator was 0.69 eV off for electrons, against 0.64, and 0.87 for holes, against 0.92. Without silica, both were about twice as far off as predicting no change. Against internal photoemission, the conduction edges of insulators other than silica lay 0.5 eV too low on silicon, on average, and 0.5 eV too high on germanium. Barriers for holes were 0.7 eV too high on average, and Al₂O₃'s and HfO₂'s on silicon 0.9 to 2.3 eV too high. Nine of the alloy channels weren't compared, SiGe among them. The channel's gap, which the barrier for electrons subtracts, is unchecked, as are the density, the permittivity and the bonds.", "properties": {}}, "caveats": ["The potential feels no long-range field, and it sets where the ions near the interface end up, and so the interface's dipole. Melting eight pairs again in r²SCAN moved their mean barriers by up to 0.7 eV, and the standard errors leave that out.", "A stack has a gap if r²SCAN gives it over 0.3 eV at its one k-point. The others are averaged in, and the mean is unsound if they are the majority.", "By our own rule, a cell is partly crystallised if its cations' strongest Bragg peak is over half a perfect crystal's. Glassy ones have 0.15 to 0.4 of it, and some lie between.", "The hybrid's gaps of these glasses can miss those of real films by about 2 eV either way. Silica's is 9.9 eV against a measured 8.9 (Afanas'ev and Stesmans, 2000)."], "against_photoemission": "This very pair wasn't compared. In the check's Al₂O₃ on Si, the insulator's conduction edge over the channel's valence edge is 1.37 eV below the median of 4 series of measurements (whose values span 0.6 eV), and the barrier for holes is 1.87 eV above the median of 6 series of measurements (whose values span 1.0 eV). This design may miss by another amount.", "this_stack": {"electron_barrier_ev": null, "hole_barrier_ev": null, "r2scan_gap_at_one_k_point_ev": 1.026}, "mean_of_all_stacks": {"electron_barrier_ev": null, "hole_barrier_ev": null, "percent_with_a_gap": 90.0}, "partly_crystallised": false, "strongest_bragg_peak_of_the_cations": 0.275, "mean_atom_of_the_channel_faces": {"bonds_to_insulator_anions": 2.062, "bonds_to_insulator_cations": 0.062, "bonds_along_the_face": 0.0, "share_with_under_four_bonds": 0.0}, "largest_force_left_ev_angstrom": 0.091, "quench_ps": 13.8, "structure_from_learned_potential": {"lattice_angstrom": [[10.99, 0.0, 0.0], [0.0, 10.99, 0.0], [0.0, 0.0, 32.066]], "sites_fractional": [["Si", 0.9822, 0.9759, 0.4284], ["Si", 0.3091, 0.2787, 0.429], ["Si", 0.9941, 0.4802, 0.4274], ["Si", 0.2763, 0.7811, 0.4278], ["Si", 0.4914, 0.9699, 0.4485], ["Si", 0.7969, 0.2667, 0.4331], ["Si", 0.4889, 0.5028, 0.4268], ["Si", 0.7911, 0.7612, 0.4206], ["Ge", 0.1409, 0.3675, 0.3893], ["Si", 0.4067, 0.1237, 0.3906], ["Ge", 0.1313, 0.8807, 0.3858], ["Si", 0.3796, 0.6369, 0.3843], ["Ge", 0.6367, 0.3737, 0.392], ["Si", 0.8854, 0.1266, 0.3865], ["Ge", 0.6257, 0.8786, 0.391], ["Si", 0.8958, 0.6199, 0.3812], ["Si", 0.0076, 0.2505, 0.3436], ["Ge", 0.2612, 0.013, 0.3449], ["Si", 0.0096, 0.7551, 0.3412], ["Ge", 0.2524, 0.5044, 0.3433], ["Si", 0.5092, 0.254, 0.3445], ["Ge", 0.7511, 0.0043, 0.3444], ["Si", 0.5066, 0.7563, 0.3429], ["Ge", 0.7519, 0.5008, 0.3433], ["Si", 0.1236, 0.1264, 0.2999], ["Si", 0.3764, 0.3736, 0.2999], ["Si", 0.1236, 0.6264, 0.2999], ["Si", 0.3764, 0.8736, 0.2999], ["Si", 0.6236, 0.1264, 0.2999], ["Si", 0.8764, 0.3736, 0.2999], ["Si", 0.6236, 0.6264, 0.2999], ["Si", 0.8764, 0.8736, 0.2999], ["Si", 0.9986, 0.0014, 0.258], ["Si", 0.2514, 0.2486, 0.258], ["Si", 0.9986, 0.5014, 0.258], ["Si", 0.2514, 0.7486, 0.258], ["Si", 0.4986, 0.0014, 0.258], ["Si", 0.7514, 0.2486, 0.258], ["Si", 0.4986, 0.5014, 0.258], ["Si", 0.7514, 0.7486, 0.258], ["Ge", 0.1236, 0.3736, 0.2152], ["Si", 0.3764, 0.1264, 0.2152], ["Ge", 0.1236, 0.8736, 0.2152], ["Si", 0.3764, 0.6264, 0.2152], ["Ge", 0.6236, 0.3736, 0.2152], ["Si", 0.8764, 0.1264, 0.2152], ["Ge", 0.6236, 0.8736, 0.2152], ["Si", 0.8764, 0.6264, 0.2152], ["Si", 0.9986, 0.2486, 0.1714], ["Ge", 0.2514, 0.0014, 0.1714], ["Si", 0.9986, 0.7486, 0.1714], ["Ge", 0.2514, 0.5014, 0.1714], ["Si", 0.4986, 0.2486, 0.1714], ["Ge", 0.7514, 0.0014, 0.1714], ["Si", 0.4986, 0.7486, 0.1714], ["Ge", 0.7514, 0.5014, 0.1714], ["Si", 0.1236, 0.1264, 0.1285], ["Si", 0.3764, 0.3736, 0.1285], ["Si", 0.1236, 0.6264, 0.1285], ["Si", 0.3764, 0.8736, 0.1285], ["Si", 0.6236, 0.1264, 0.1285], ["Si", 0.8764, 0.3736, 0.1285], ["Si", 0.6236, 0.6264, 0.1285], ["Si", 0.8764, 0.8736, 0.1285], ["Si", 0.9976, 0.0057, 0.0883], ["Si", 0.251, 0.2469, 0.0865], ["Si", 0.9977, 0.5064, 0.0858], ["Si", 0.248, 0.7461, 0.0866], ["Si", 0.4987, 0.0027, 0.0871], ["Si", 0.7413, 0.2552, 0.0863], ["Si", 0.4957, 0.5016, 0.0846], ["Si", 0.7537, 0.743, 0.0871], ["Ge", 0.1169, 0.3684, 0.0459], ["Si", 0.3769, 0.126, 0.0432], ["Ge", 0.117, 0.8733, 0.0472], ["Si", 0.3681, 0.6231, 0.0417], ["Ge", 0.6138, 0.3743, 0.0385], ["Si", 0.87, 0.1298, 0.0479], ["Ge", 0.6129, 0.8578, 0.0487], ["Si", 0.8803, 0.6336, 0.0402], ["Si", 0.9686, 0.2693, 0.0049], ["Ge", 0.2699, 0.9707, 0.0047], ["Si", 0.9736, 0.7935, 0.9993], ["Ge", 0.2472, 0.4808, 0.9981], ["Si", 0.4664, 0.2636, 0.9954], ["Ge", 0.7509, 0.9827, 0.0115], ["Si", 0.479, 0.76, 0.0008], ["Ge", 0.765, 0.491, 0.9977], ["Al", 0.3731, 0.3027, 0.919], ["O", 0.2284, 0.3638, 0.7581], ["O", 0.1284, 0.5097, 0.8276], ["O", 0.6473, 0.0489, 0.975], ["O", 0.3686, 0.8892, 0.4431], ["Ta", 0.3764, 0.8559, 0.854], ["O", 0.7901, 0.4322, 0.8576], ["O", 0.7298, 0.2814, 0.5567], ["O", 0.4465, 0.2883, 0.8679], ["O", 0.1897, 0.8495, 0.5772], ["O", 0.3141, 0.4522, 0.8935], ["Al", 0.5007, 0.3605, 0.583], ["Al", 0.1932, 0.2174, 0.6579], ["O", 0.8281, 0.369, 0.6899], ["O", 0.2047, 0.2861, 0.5513], ["O", 0.3911, 0.497, 0.8106], ["O", 0.3961, 0.0072, 0.5574], ["O", 0.8732, 0.3713, 0.9897], ["Al", 0.0244, 0.4267, 0.6282], ["O", 0.9424, 0.9084, 0.5584], ["Al", 0.5763, 0.6618, 0.9115], ["O", 0.1766, 0.6081, 0.76], ["O", 0.4961, 0.9055, 0.8175], ["O", 0.9531, 0.0291, 0.7512], ["O", 0.2487, 0.2091, 0.9136], ["O", 0.8179, 0.5165, 0.5239], ["O", 0.6098, 0.3572, 0.6228], ["Al", 0.25, 0.4927, 0.7892], ["O", 0.8846, 0.8656, 0.4381], ["O", 0.2806, 0.5385, 0.5222], ["Al", 0.0471, 0.7889, 0.5774], ["Ta", 0.3266, 0.1496, 0.5252], ["O", 0.3624, 0.7774, 0.7254], ["O", 0.7653, 0.8169, 0.6176], ["Ta", 0.6707, 0.1251, 0.9219], ["O", 0.055, 0.773, 0.9591], ["O", 0.7498, 0.7569, 0.5371], ["O", 0.8831, 0.0811, 0.8382], ["O", 0.5832, 0.7956, 0.6817], ["O", 0.3634, 0.3672, 0.976], ["O", 0.3836, 0.8638, 0.9865], ["Al", 0.7767, 0.9006, 0.5663], ["O", 0.5611, 0.5104, 0.8891], ["O", 0.5702, 0.8789, 0.4864], ["O", 0.2696, 0.6389, 0.6611], ["Ta", 0.6944, 0.2792, 0.6691], ["Al", 0.2785, 0.9659, 0.5957], ["O", 0.7971, 0.6227, 0.6887], ["Al", 0.8681, 0.6612, 0.5121], ["O", 0.7135, 0.0659, 0.7743], ["O", 0.2123, 0.1057, 0.6166], ["O", 0.7646, 0.2891, 0.7816], ["O", 0.6984, 0.2889, 0.9183], ["Al", 0.7049, 0.4382, 0.9028], ["O", 0.0461, 0.3641, 0.8955], ["Al", 0.2313, 0.0377, 0.9055], ["O", 0.3526, 0.9027, 0.6423], ["O", 0.3743, 0.4523, 0.5955], ["Al", 0.6271, 0.2027, 0.7661], ["O", 0.167, 0.9448, 0.757], ["O", 0.528, 0.1469, 0.8035], ["Al", 0.6229, 0.7268, 0.4937], ["O", 0.0236, 0.0165, 0.4742], ["Al", 0.9337, 0.0251, 0.8855], ["O", 0.5479, 0.6926, 0.9637], ["Ta", 0.7962, 0.4614, 0.8008], ["O", 0.2835, 0.7722, 0.8142], ["O", 0.4746, 0.0719, 0.4892], ["Al", 0.4041, 0.1597, 0.837], ["O", 0.2753, 0.3503, 0.664], ["O", 0.459, 0.7457, 0.8862], ["O", 0.0224, 0.6903, 0.5311], ["O", 0.5955, 0.2488, 0.7161], ["O", 0.0273, 0.7722, 0.7803], ["Al", 0.8966, 0.5047, 0.7045], ["O", 0.721, 0.0315, 0.5382], ["Ta", 0.1722, 0.2103, 0.7626], ["Al", 0.8023, 0.1692, 0.5294], ["O", 0.7617, 0.6876, 0.4658], ["O", 0.0409, 0.5427, 0.4703], ["O", 0.2158, 0.8742, 0.8898], ["Al", 0.552, 0.9842, 0.5328], ["O", 0.014, 0.7227, 0.6241], ["O", 0.7171, 0.713, 0.8899], ["Al", 0.0305, 0.6105, 0.79], ["O", 0.4385, 0.2438, 0.5533], ["O", 0.8314, 0.0734, 0.9221], ["Ta", 0.6028, 0.7215, 0.5892], ["O", 0.7791, 0.1996, 0.4768], ["Al", 0.4511, 0.551, 0.5191], ["O", 0.1019, 0.7827, 0.7051], ["Al", 0.282, 0.4872, 0.64], ["Ta", 0.7563, 0.7783, 0.6754], ["Ta", 0.1428, 0.5, 0.8914], ["O", 0.9495, 0.8629, 0.882], ["O", 0.6604, 0.5282, 0.7864], ["O", 0.4729, 0.6762, 0.6222], ["O", 0.274, 0.1581, 0.8052], ["Ta", 0.2177, 0.7875, 0.7591], ["O", 0.1725, 0.0677, 0.5412], ["O", 0.5589, 0.456, 0.5439], ["Al", 0.0908, 0.2264, 0.9179], ["O", 0.3641, 0.0339, 0.8714], ["Al", 0.2438, 0.4346, 0.5629], ["O", 0.2223, 0.7271, 0.4702], ["O", 0.2104, 0.0144, 0.9582], ["O", 0.0311, 0.5218, 0.6742], ["O", 0.8874, 0.4314, 0.6027], ["Al", 0.4415, 0.4502, 0.8573], ["O", 0.8603, 0.8613, 0.7084], ["O", 0.7328, 0.5311, 0.9459], ["O", 0.0767, 0.0855, 0.8912], ["O", 0.9586, 0.1531, 0.5491], ["O", 0.8862, 0.6255, 0.8225], ["O", 0.3923, 0.3987, 0.4453], ["O", 0.6259, 0.0516, 0.8723], ["Al", 0.1022, 0.1875, 0.5797], ["O", 0.4907, 0.2121, 0.9478], ["O", 0.0629, 0.2705, 0.6269], ["O", 0.7488, 0.1382, 0.6524], ["O", 0.5221, 0.5893, 0.4697], ["Ta", 0.7505, 0.4438, 0.5702], ["O", 0.6974, 0.5875, 0.6017], ["O", 0.5974, 0.892, 0.5764], ["O", 0.1733, 0.1571, 0.7075], ["O", 0.1515, 0.4937, 0.6026], ["Al", 0.0866, 0.795, 0.9072], ["Al", 0.0243, 0.0178, 0.5271], ["O", 0.5195, 0.6897, 0.5372], ["O", 0.861, 0.8831, 0.9875], ["Al", 0.6265, 0.9994, 0.8186], ["Al", 0.146, 0.625, 0.4996], ["O", 0.2745, 0.2127, 0.4732], ["Ta", 0.8288, 0.7634, 0.8522], ["O", 0.0354, 0.2075, 0.9669], ["O", 0.0656, 0.6503, 0.8878], ["Al", 0.1008, 0.6742, 0.6652], ["O", 0.0149, 0.2466, 0.7839], ["O", 0.8892, 0.3819, 0.44], ["O", 0.7425, 0.873, 0.8228], ["Ta", 0.8778, 0.1356, 0.7853], ["Al", 0.0033, 0.8814, 0.7375], ["O", 0.93, 0.5097, 0.7586], ["Ta", 0.4071, 0.7695, 0.669], ["O", 0.1691, 0.5192, 0.9521]]}, "structure_after_r2scan": {"lattice_angstrom": [[10.99, 0.0, 0.0], [0.0, 10.99, 0.0], [0.0, 0.0, 32.066]], "sites_fractional": [["Si", 0.973, 0.9716, 0.4271], ["Si", 0.2996, 0.2749, 0.4279], ["Si", 0.9776, 0.4842, 0.4258], ["Si", 0.268, 0.7746, 0.4266], ["Si", 0.4813, 0.9647, 0.4452], ["Si", 0.7884, 0.2644, 0.4318], ["Si", 0.4812, 0.4964, 0.4247], ["Si", 0.7828, 0.7565, 0.4184], ["Ge", 0.1328, 0.3704, 0.3908], ["Si", 0.4, 0.1218, 0.3903], ["Ge", 0.1249, 0.8781, 0.3855], ["Si", 0.3745, 0.6337, 0.3836], ["Ge", 0.6305, 0.3705, 0.3915], ["Si", 0.8804, 0.1253, 0.3863], ["Ge", 0.6187, 0.8738, 0.3907], ["Si", 0.8877, 0.62, 0.3784], ["Si", 0.0042, 0.2494, 0.3437], ["Ge", 0.258, 0.0096, 0.3443], ["Si", 0.0073, 0.7534, 0.3402], ["Ge", 0.2485, 0.5016, 0.3429], ["Si", 0.5052, 0.2499, 0.3439], ["Ge", 0.7477, 0.0013, 0.3441], ["Si", 0.5024, 0.7529, 0.3422], ["Ge", 0.7471, 0.4966, 0.342], ["Si", 0.1236, 0.1264, 0.2999], ["Si", 0.3764, 0.3736, 0.2999], ["Si", 0.1236, 0.6264, 0.2999], ["Si", 0.3764, 0.8736, 0.2999], ["Si", 0.6236, 0.1264, 0.2999], ["Si", 0.8764, 0.3736, 0.2999], ["Si", 0.6236, 0.6264, 0.2999], ["Si", 0.8764, 0.8736, 0.2999], ["Si", 0.9986, 0.0014, 0.258], ["Si", 0.2514, 0.2486, 0.258], ["Si", 0.9986, 0.5014, 0.258], ["Si", 0.2514, 0.7486, 0.258], ["Si", 0.4986, 0.0014, 0.258], ["Si", 0.7514, 0.2486, 0.258], ["Si", 0.4986, 0.5014, 0.258], ["Si", 0.7514, 0.7486, 0.258], ["Ge", 0.1236, 0.3736, 0.2152], ["Si", 0.3764, 0.1264, 0.2152], ["Ge", 0.1236, 0.8736, 0.2152], ["Si", 0.3764, 0.6264, 0.2152], ["Ge", 0.6236, 0.3736, 0.2152], ["Si", 0.8764, 0.1264, 0.2152], ["Ge", 0.6236, 0.8736, 0.2152], ["Si", 0.8764, 0.6264, 0.2152], ["Si", 0.9986, 0.2486, 0.1714], ["Ge", 0.2514, 0.0014, 0.1714], ["Si", 0.9986, 0.7486, 0.1714], ["Ge", 0.2514, 0.5014, 0.1714], ["Si", 0.4986, 0.2486, 0.1714], ["Ge", 0.7514, 0.0014, 0.1714], ["Si", 0.4986, 0.7486, 0.1714], ["Ge", 0.7514, 0.5014, 0.1714], ["Si", 0.1236, 0.1264, 0.1285], ["Si", 0.3764, 0.3736, 0.1285], ["Si", 0.1236, 0.6264, 0.1285], ["Si", 0.3764, 0.8736, 0.1285], ["Si", 0.6236, 0.1264, 0.1285], ["Si", 0.8764, 0.3736, 0.1285], ["Si", 0.6236, 0.6264, 0.1285], ["Si", 0.8764, 0.8736, 0.1285], ["Si", 0.9979, 0.0053, 0.0879], ["Si", 0.2505, 0.2475, 0.0866], ["Si", 0.9976, 0.5064, 0.0855], ["Si", 0.247, 0.7465, 0.0864], ["Si", 0.4992, 0.0023, 0.0869], ["Si", 0.7415, 0.2539, 0.0858], ["Si", 0.4959, 0.5002, 0.0841], ["Si", 0.753, 0.7437, 0.0869], ["Ge", 0.1158, 0.3675, 0.0453], ["Si", 0.3751, 0.1257, 0.0428], ["Ge", 0.1174, 0.8742, 0.046], ["Si", 0.368, 0.6231, 0.0413], ["Ge", 0.6137, 0.3727, 0.037], ["Si", 0.87, 0.1295, 0.0467], ["Ge", 0.6132, 0.8584, 0.0475], ["Si", 0.8791, 0.6336, 0.0396], ["Si", 0.9676, 0.2695, 0.0038], ["Ge", 0.27, 0.9721, 0.0037], ["Si", 0.9731, 0.7919, 0.9991], ["Ge", 0.2467, 0.4804, 0.9983], ["Si", 0.4632, 0.2626, 0.9949], ["Ge", 0.7533, 0.9811, 0.0104], ["Si", 0.4774, 0.7604, 0.0003], ["Ge", 0.7659, 0.4899, 0.9971], ["Al", 0.3699, 0.2997, 0.9184], ["O", 0.2199, 0.3615, 0.7561], ["O", 0.1172, 0.5032, 0.8262], ["O", 0.654, 0.0406, 0.9709], ["O", 0.3563, 0.8845, 0.4426], ["Ta", 0.3696, 0.8507, 0.8527], ["O", 0.7811, 0.4195, 0.857], ["O", 0.7168, 0.2704, 0.5561], ["O", 0.4426, 0.2865, 0.8666], ["O", 0.1731, 0.8398, 0.5794], ["O", 0.3088, 0.4489, 0.8918], ["Al", 0.4849, 0.3506, 0.5816], ["Al", 0.1855, 0.2106, 0.6558], ["O", 0.8224, 0.3489, 0.6876], ["O", 0.1881, 0.2773, 0.5493], ["O", 0.3806, 0.495, 0.8095], ["O", 0.3819, 0.9937, 0.5551], ["O", 0.8765, 0.3734, 0.9867], ["Al", 0.0103, 0.417, 0.6265], ["O", 0.929, 0.8973, 0.5578], ["Al", 0.5728, 0.6594, 0.9108], ["O", 0.1635, 0.6034, 0.7589], ["O", 0.488, 0.8994, 0.8153], ["O", 0.9345, 0.0219, 0.7406], ["O", 0.2456, 0.2065, 0.9117], ["O", 0.803, 0.5043, 0.522], ["O", 0.5935, 0.3458, 0.6215], ["Al", 0.2389, 0.4888, 0.7886], ["O", 0.874, 0.8619, 0.4362], ["O", 0.2646, 0.5291, 0.5193], ["Al", 0.0304, 0.7784, 0.5785], ["Ta", 0.3139, 0.1381, 0.5234], ["O", 0.3439, 0.7768, 0.7229], ["O", 0.7479, 0.8017, 0.6147], ["Ta", 0.6687, 0.1224, 0.9195], ["O", 0.0523, 0.767, 0.9583], ["O", 0.7396, 0.7425, 0.5339], ["O", 0.8945, 0.0589, 0.8302], ["O", 0.5704, 0.7737, 0.6788], ["O", 0.3609, 0.3664, 0.9746], ["O", 0.3843, 0.8659, 0.9855], ["Al", 0.7631, 0.886, 0.5631], ["O", 0.5558, 0.5082, 0.888], ["O", 0.5585, 0.8691, 0.4845], ["O", 0.2532, 0.6305, 0.6596], ["Ta", 0.6836, 0.2668, 0.6665], ["Al", 0.2659, 0.9573, 0.5944], ["O", 0.7815, 0.5982, 0.686], ["Al", 0.8668, 0.6415, 0.506], ["O", 0.704, 0.0562, 0.7727], ["O", 0.2027, 0.0982, 0.6151], ["O", 0.7589, 0.2779, 0.7792], ["O", 0.6903, 0.2874, 0.9195], ["Al", 0.6988, 0.4348, 0.9029], ["O", 0.0416, 0.3602, 0.8948], ["Al", 0.2284, 0.0346, 0.9042], ["O", 0.3452, 0.8964, 0.6405], ["O", 0.359, 0.4453, 0.5923], ["Al", 0.6195, 0.1943, 0.7645], ["O", 0.1452, 0.9379, 0.757], ["O", 0.5197, 0.1422, 0.8018], ["Al", 0.6161, 0.7184, 0.4919], ["O", 0.0133, 0.0079, 0.4737], ["Al", 0.9343, 0.0209, 0.8808], ["O", 0.5444, 0.6949, 0.9622], ["Ta", 0.7868, 0.4495, 0.8005], ["O", 0.2741, 0.7693, 0.8125], ["O", 0.4636, 0.064, 0.4876], ["Al", 0.3989, 0.1571, 0.8362], ["O", 0.2658, 0.3444, 0.6611], ["O", 0.4541, 0.7406, 0.8842], ["O", 0.0125, 0.6795, 0.533], ["O", 0.5875, 0.237, 0.714], ["O", 0.0093, 0.7634, 0.7798], ["Al", 0.8854, 0.4866, 0.7033], ["O", 0.7099, 0.0201, 0.5356], ["Ta", 0.1693, 0.2059, 0.7605], ["Al", 0.7897, 0.1592, 0.528], ["O", 0.7531, 0.6781, 0.4626], ["O", 0.0036, 0.5605, 0.4701], ["O", 0.2105, 0.87, 0.8882], ["Al", 0.5391, 0.9736, 0.5299], ["O", 0.993, 0.7147, 0.6256], ["O", 0.7138, 0.7094, 0.8882], ["Al", 0.018, 0.6008, 0.7894], ["O", 0.4219, 0.2313, 0.5533], ["O", 0.8313, 0.0814, 0.9148], ["Ta", 0.5853, 0.7112, 0.5866], ["O", 0.7702, 0.1974, 0.4757], ["Al", 0.4389, 0.54, 0.516], ["O", 0.0861, 0.774, 0.7044], ["Al", 0.268, 0.4813, 0.637], ["Ta", 0.7446, 0.7547, 0.6721], ["Ta", 0.1379, 0.4964, 0.8919], ["O", 0.9454, 0.8585, 0.8811], ["O", 0.6475, 0.5101, 0.7869], ["O", 0.4495, 0.6706, 0.6178], ["O", 0.2686, 0.1568, 0.8042], ["Ta", 0.2025, 0.7828, 0.7584], ["O", 0.1598, 0.0564, 0.5406], ["O", 0.5437, 0.4427, 0.5414], ["Al", 0.0874, 0.2223, 0.917], ["O", 0.3598, 0.0295, 0.8696], ["Al", 0.228, 0.4256, 0.5603], ["O", 0.211, 0.7176, 0.4684], ["O", 0.2088, 0.0098, 0.9565], ["O", 0.0192, 0.5099, 0.673], ["O", 0.8728, 0.4237, 0.6011], ["Al", 0.4361, 0.4486, 0.8558], ["O", 0.8416, 0.836, 0.7077], ["O", 0.7291, 0.53, 0.9449], ["O", 0.0749, 0.083, 0.8891], ["O", 0.9458, 0.1422, 0.5486], ["O", 0.874, 0.614, 0.8215], ["O", 0.3838, 0.3939, 0.4442], ["O", 0.6216, 0.0482, 0.8697], ["Al", 0.0895, 0.1776, 0.5785], ["O", 0.4852, 0.2076, 0.9473], ["O", 0.0518, 0.2616, 0.6259], ["O", 0.7325, 0.1255, 0.6488], ["O", 0.515, 0.58, 0.4678], ["Ta", 0.7359, 0.434, 0.5681], ["O", 0.6765, 0.5747, 0.6002], ["O", 0.5847, 0.8808, 0.5733], ["O", 0.1758, 0.1501, 0.7059], ["O", 0.1359, 0.4855, 0.6003], ["Al", 0.0817, 0.7909, 0.9067], ["Al", 0.011, 0.0068, 0.5265], ["O", 0.5068, 0.6782, 0.5345], ["O", 0.8633, 0.884, 0.9854], ["Al", 0.6191, 0.9914, 0.817], ["Al", 0.1312, 0.6222, 0.4991], ["O", 0.2649, 0.2067, 0.4721], ["Ta", 0.8261, 0.7578, 0.8507], ["O", 0.0348, 0.2048, 0.9662], ["O", 0.0616, 0.6472, 0.8857], ["Al", 0.0858, 0.6641, 0.6651], ["O", 0.0079, 0.2354, 0.7785], ["O", 0.8787, 0.3816, 0.4394], ["O", 0.7364, 0.8643, 0.8212], ["Ta", 0.8716, 0.1233, 0.7793], ["Al", 0.9843, 0.8689, 0.7356], ["O", 0.9185, 0.4991, 0.7573], ["Ta", 0.3936, 0.7609, 0.667], ["O", 0.1671, 0.5165, 0.9512]]}, "definitions": "The barrier for holes is the channel's valence edge less the insulator's, and that for electrons is the insulator's conduction edge less the channel's. By our own rule, the glass's valence edge passes over one filled level for every 20 anions, which in oxides usually puts it 0.2 to 0.7 eV under the highest, and with nitrogen can put it further. Its conduction edge passes over up to as many empty levels that are spread over fewer than ten atoms.", "notes_on_the_results": {"why_null": "On silicon, melts by this potential put the conduction edges of Al₂O₃, AlN and ZrO₂ 0.9 to 1.7 eV below those from internal photoemission. Si₃Ge wasn't compared, but its faces are mostly silicon, so its barriers are left null too where the cations are mostly Al or mostly Zr."}, "run_times": ["r²SCAN and HSE06 on the channel's crystal in our DFT code (8 atoms): 120 s on 16 vCPUs (Intel Xeon).", "melt, quench and vibrations of the glass with PET-MAD, 6 runs (112 atoms): 2,034 to 2,178 s each on 4 vCPUs (AMD EPYC).", "r²SCAN relaxation of the glass in our DFT code, 6 runs (112 atoms): 104 to 454 s each on 16 vCPUs (AMD EPYC, Intel Xeon).", "levels of the glass in our DFT code, once with HSE06 and twice with dielectric-dependent PBE0, 6 runs (112 atoms): 170 to 621 s each on 16 vCPUs (AMD EPYC, Intel Xeon).", "melt and quench of the insulator on the channel with PET-MAD, 10 runs (233 atoms): 605 to 1,490 s each on 16 vCPUs (AMD EPYC, Intel Xeon).", "r²SCAN relaxation of the stack in our DFT code, 10 runs (233 atoms): 104 to 267 s each on 16 vCPUs (AMD EPYC, Intel Xeon)."]}